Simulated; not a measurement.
{"step": "cyclo[CH(O)CHCHCHCH]* → cyclo[CCHCH(O)CHCH]* + H*", "face": "W(110)", "about": "Part of a network of reactions for the thermal atomic layer deposition of W on itself. The slab was cut from the crystal at rev-vdW-DF2's lattice (a = 3.172 Å), and is 6.7 Å thick, with its lowest 50% of atoms held. In rev-vdW-DF2's tests of this slab with Cl, CO and an adatom, a finer k-mesh than the energies' moved an energy of adsorption by up to 0.04 eV (2.1%), a wider cell (where the site was the same) by 0.010 eV (0.5%), and more held layers by 0.02 eV (0.8%), where the percentages are of those energies' mean size.", "method": "Plane-wave PAW DFT in our DFT code. rev-vdW-DF2 made the structures and vibrations, from starts that learned potentials proposed, and r²SCAN+rVV10, optB88-vdW and RPBE are single points on those structures. optB88-vdW is close kin to rev-vdW-DF2, so their agreement shows little, and RPBE has no dispersion, so it binds large fragments too weakly. A star marks what is adsorbed. Each fragment is alone in its cell on a clean face, where a film that grows is crowded and rough. Energies are electronic, with no zero-point energy unless they say so. The slab is W64, with its lowest 32 atoms held, in a cell of 1.14 nm² by 22.5 Å, with a dipole correction. Its k-mesh is 3×3 for structures and 3×3 for energies, which are extrapolated from a Gaussian smearing of 0.2 eV. Each energy had a search for lower electronic states. rev-vdW-DF2's also tested for a magnet, and the other methods have spin only where it found one. Wavenumbers are with the slab held still, so by the reduced mass the stretch of a bond to one of its atoms is too low, by up to about half where that atom is much the lighter. Reactants and products are each at their lowest found, and apart, from runs that aren't among those timed here. Atoms count as bonded within 1.22 times the sum of their covalent radii plus 0.1 Å, and hollows of different stacking aren't told apart.", "search": "The learned potential PET-MAD began 18 scans and 40 guesses with the bonds half made, and refined the lowest, which it also tried at 24 other places. Another learned potential climbed from 32 copies of the lowest tops. DFT tried 2 of the lowest paths, and a lower one may exist. Moves between sites and conformers are taken to be faster than the step. One calculator jumped between all these structures, which is the likely cause of any warning on its trajectory's energy.", "known_errors": ["Against 15 barriers of small molecules on Ru, Rh, Ir and NiAl, derived from measurements (three are those of functionals that match molecular beams, one of them RPBE), the mean absolute error was 0.41 eV (46% of the mean size) in rev-vdW-DF2, 0.50 (55%) in r²SCAN+rVV10, 0.35 (39%) in optB88-vdW and 0.16 (18%) in RPBE. On average rev-vdW-DF2 put the 7 from the gas 0.56 eV (77%) too low, the 5 splittings on the surface 0.29 eV (31%) too low and the 3 recombinations 0.28 eV (22%) too high. In rev-vdW-DF2, 29 differences between them of over 0.2 eV (0.87 on average) were 58% off, and 86% had the right sign. So rev-vdW-DF2 missed our pass mark (0.2 eV and 25%, with differences under 50% off and 85% right in sign). RPBE met it. Trends between faces are barely tested. No measured case had a halogen, a precursor or a large ligand, or was on Mo or a silicide.", "A random 162 steps were searched again on PET-MAD alone, about three times as hard and from another seed. In rev-vdW-DF2 its top was over 0.1 eV lower (about 14% of a typical barrier) in 24, and that much higher in 11. Only 10 of the lower ones were converged saddles that lead to the products, and those were at most 0.5 eV lower.", "As a test of the program alone, VASP made r²SCAN+rVV10 single points on the same structures for 1099 steps of smaller fragments without spin. Its barriers differed from our DFT code's by a mean 0.004 eV (0.6% of their mean size), and by at most 0.03."], "outcome": "The top is a saddle that was converged on DFT's forces, with a negative curvature along its mode. DFT relaxations from its two sides gave the structures before and after it. Those could stop at 0.05 eV/Å, so either may be a shelf and no true minimum.", "top_above_the_reactants_eV": {"rev-vdW-DF2": 0.78, "r²SCAN+rVV10": 0.81, "optB88-vdW": 0.86, "RPBE": 0.82, "range": "0.08 eV, 10% of their mean size (0.08 eV without RPBE)"}, "reaction_energy_eV": {"rev-vdW-DF2": -0.18, "r²SCAN+rVV10": -0.27, "optB88-vdW": -0.15, "RPBE": -0.17, "range": "0.12 eV, 62% of their mean size (0.12 eV without RPBE)", "signs": "agree"}, "rates": {"about": "By transition-state theory, at kT/h over the highest in free energy of the top and the two sides, with no tunnelling, diffusion or count of equivalent paths. Where two fragments meet, a constant is per site, and is to be multiplied by both coverages. The adsorbate's atoms vibrate harmonically on a rigid slab, with imaginary modes and those under 50 cm⁻¹ raised to that, which understates the entropy of what is loosely bound.", "°C": [200, 300, 400], "forward": {"rev-vdW-DF2_zero_point_change_to_the_top_eV": -0.16, "rev-vdW-DF2_prefactor_over_the_top_at_300_°C_per_s": "7.5e+12", "log10_rate_constant_per_s": {"rev-vdW-DF2": [6.1, 7.4, 8.2], "r²SCAN+rVV10": [5.9, 7.2, 8.1], "optB88-vdW": [5.4, 6.7, 7.7], "RPBE": [5.7, 7.0, 8.0], "range": [0.7, 0.7, 0.5], "range_without_RPBE": [0.7, 0.7, 0.5]}}, "backward": {"rev-vdW-DF2_zero_point_change_to_the_top_eV": -0.03, "rev-vdW-DF2_prefactor_over_the_top_at_300_°C_per_s": "8.3e+12", "log10_rate_constant_per_s": {"rev-vdW-DF2": [2.9, 4.7, 5.9], "r²SCAN+rVV10": [1.7, 3.7, 5.1], "optB88-vdW": [2.5, 4.3, 5.7], "RPBE": [2.5, 4.4, 5.7], "range": [1.2, 1.0, 0.8], "range_without_RPBE": [1.2, 1.0, 0.8]}}}, "in_rev-vdW-DF2": {"apart": {"cyclo[CH(O)CHCHCHCH]*": "O to 2 W; C to 2 W; C to 1 W (×2); C to 3 W", "H*": "H to 3 W", "cyclo[CCHCH(O)CHCH]*": "O to 2 W; C to 1 W (×3); C to 3 W"}, "along_the_path": {"before": {"eV_against_the_top_on_the_structures_mesh": -0.79, "parting_C8–H9_Å": 1.12, "bonded": "O to 2 W; C to 2 W; C to 1 W (×2); C to 3 W"}, "top": {"eV_against_the_top_on_the_structures_mesh": 0.0, "parting_C8–H9_Å": 1.58, "bonded": "O to 2 W; C to 2 W; C to 1 W (×2); C to 3 W; H to 1 W"}, "after": {"eV_against_the_top_on_the_structures_mesh": -0.98, "parting_C8–H9_Å": 2.77, "bonded": "O to 2 W; C to 1 W (×3); C to 3 W; H to 3 W"}}, "at_the_top": {"bonds_to_the_slab_Å": {"O1–W(s)": [2.11, 2.12], "C4–W(s)": [2.36, 2.61], "C6–W(s)": [2.1], "C8–W(s)": [2.25, 2.26, 2.45], "H9–W(s)": [1.83], "C10–W(s)": [2.15]}, "own_bonds_Å": {"O1–C2": 1.49, "C2–C4": 1.53, "C4–C6": 1.48, "C6–C8": 1.52, "C2–C10": 1.52, "C8–C10": 1.52}, "bader_charge_e": -1.97, "bader_charges_e": {"O1": -1.07, "C2": 0.41, "C4": -0.29, "C6": -0.26, "C8": -0.52, "C10": -0.26}, "work_function_eV": {"clean": 5.02, "with_it": 4.42}, "d_band_centre_of_the_bonded_atoms_when_clean_eV": 0.0, "largest_move_of_a_slab_atom_Å": 0.14, "wavenumbers_cm-1": "1103i 136 195 228 333 381 384 447 518 558 596 606 665 695 721 784 800 866 888 908 968 1014 1034 1122 1157 1231 1237 1256 1655 2936 3041 3049 3052", "structure_Å": "O1 0.00 0.00 1.70; C2 0.41 -1.17 2.51; H3 0.25 -0.87 3.56; C4 1.88 -1.44 2.19; H5 2.63 -0.86 2.73; C6 2.08 -2.91 2.12; H7 2.68 -3.48 2.83; C8 0.74 -3.44 1.63; H9 1.22 -4.94 1.74; C10 -0.31 -2.45 2.12; H11 -1.09 -2.83 2.78; W(s) -1.36 0.15 0.09; W(s) 1.43 0.10 0.14; W(s) 2.36 -2.43 0.09; W(s) -0.51 -2.53 -0.02; W(s) 0.49 -5.03 0.06"}}, "run_times": ["a search for a fragment's poses with the learned potential PET-MAD (75 atoms): 372 s on 16 vCPUs (AMD EPYC).", "a search for a step's saddles with the learned potential PET-MAD (75 atoms): 701 s on 16 vCPUs (AMD EPYC).", "rev-vdW-DF2 search for a saddle and its ends in our DFT code, with the learned potential PET-MAD choosing the steps (75 atoms): 1,146 s on 16 vCPUs (AMD EPYC).", "rev-vdW-DF2 relaxation of a slab in our DFT code (64 atoms): 78 s on 16 vCPUs (Intel Xeon).", "rev-vdW-DF2 single point on a slab in our DFT code, with a search for lower electronic states, 3 runs (64 to 75 atoms): 35 to 530 s each on 16 vCPUs (AMD EPYC, Intel Xeon).", "r²SCAN+rVV10 single point on a slab in our DFT code, with a search for lower electronic states, 2 runs (64 to 75 atoms): 196 to 972 s each on 16 vCPUs (Intel Xeon).", "optB88-vdW single point on a slab in our DFT code, with a search for lower electronic states, 2 runs (64 to 75 atoms): 52 to 75 s each on 16 vCPUs (AMD EPYC).", "RPBE single point on a slab in our DFT code, with a search for lower electronic states, 2 runs (64 to 75 atoms): 36 to 46 s each on 16 vCPUs (AMD EPYC).", "searches for saddles and their ends with a learned potential, and not DFT (75 atoms): 15 s on one shared H100.", "rev-vdW-DF2 force constants of an adsorbate by finite differences in our DFT code, 2 runs (75 atoms): 839 to 3,157 s each on 16 vCPUs (AMD EPYC, Intel Xeon)."]}